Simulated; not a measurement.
{"formula": "K2Sn(OH)6", "space_group": "R-3", "property": "phonon spectrum", "method": {"name": "harmonic phonons by finite displacements in r²SCAN", "program": "The DFT code for the forces and phonopy 4.13 for the interpolation, with our own scripts for the force constants and sums", "known_error": "In our tests of r²SCAN on insulators without moments, the highest optical frequency at Γ, without any longitudinal shift, was typically 1.3% from the measured one (91 crystals) and the entropy at 298 K 1.2% (62), with nine in ten within about 6 and 4%, but one soft polar mode was 30% too low."}, "notes": ["The force constants are from frozen waves at 6 distinct wavevectors, on a superlattice that is at least 13 Å across.", "The LO–TO splitting is from Born charges and ε∞ found by perturbation theory with r²SCAN.", "The optical frequencies at Γ are without the shift of the longitudinal modes.", "The sums over the modes are given whether or not the crystal survives to each temperature, and leave out anharmonicity and thermal expansion.", "An instability between the calculated wavevectors could be missed, as could a weak one to a uniform strain.", "The Debye temperature is that of a Debye spectrum with the same mean frequency, and can lie far from the usual one, which rests on the sound waves.", "The dispersion's lines are in the reciprocal axes of the conventional cell, and run from Γ up to the wave that doubles the primitive cell. A point with * is interpolated, which is least sure for the lowest branches, and can make a real mode imaginary. At ζ = 0 the longitudinal modes have their shift for that direction.", "Wavevectors q are in the reciprocal axes of the conventional cell.", "The values leave out spin–orbit coupling.", "The remaining notes are on the crystal's structure and ground state.", "The gap in r²SCAN is typically 20 to 30% too narrow, by our tests."], "values": {"has_imaginary_modes": false, "highest_frequency_cm-1": 3566, "optical_frequencies_at_gamma_cm-1": [99, 99, 108, 108, 123, 137, 144, 180, 180, 203, 203, 239, 278, 278, 285, 305, 305, 307, 418, 418, 475, 511, 511, 539, 725, 762, 762, 835, 835, 861, 1005, 1005, 1017, 1042, 1042, 1099, 3455, 3475, 3475, 3502, 3502, 3521], "highest_longitudinal_frequency_at_gamma_cm-1": 3566, "frequencies_at_zone_boundary_cm-1": {"q = (1/2, 0, 1/2)": [39, 58, 82, 104, 106, 115, 125, 128, 136, 157, 185, 192, 206, 219, 241, 262, 279, 291, 293, 310, 314, 411, 456, 484, 485, 541, 542, 723, 766, 777, 835, 867, 870, 986, 991, 1007, 1041, 1048, 1107, 3455, 3473, 3493, 3507, 3509, 3533], "q = (0, 1/2, 1)": [64, 89, 91, 101, 107, 117, 129, 143, 149, 160, 190, 198, 217, 223, 239, 264, 270, 280, 295, 302, 307, 417, 474, 476, 509, 513, 534, 734, 761, 793, 844, 852, 873, 982, 998, 1001, 1040, 1050, 1103, 3455, 3478, 3479, 3499, 3526, 3541], "q = (0, 0, 3/2)": [80, 80, 109, 121, 121, 137, 137, 137, 143, 165, 165, 222, 227, 227, 227, 275, 275, 277, 277, 296, 310, 451, 451, 480, 480, 525, 538, 756, 784, 784, 832, 832, 859, 994, 994, 1033, 1033, 1041, 1102, 3456, 3472, 3472, 3511, 3511, 3566]}, "dispersion_cm-1": {"(ζ, 0, 0)": {"ζ = 0": [0, 0, 0, 99, 99, 108, 123, 129, 137, 144, 180, 180, 203, 211, 239, 278, 285, 305, 305, 307, 312, 418, 418, 475, 511, 539, 552, 725, 762, 776, 835, 835, 861, 1005, 1005, 1017, 1042, 1060, 1099, 3455, 3475, 3502, 3502, 3509, 3521], "ζ = 3/4*": [66, 73, 99, 103, 113, 122, 129, 138, 141, 171, 178, 187, 215, 223, 246, 271, 277, 281, 294, 299, 311, 425, 454, 481, 500, 528, 535, 737, 774, 781, 833, 850, 866, 988, 996, 1025, 1038, 1043, 1103, 3455, 3472, 3480, 3508, 3510, 3555], "ζ = 3/2": [64, 89, 91, 101, 107, 117, 129, 143, 149, 160, 190, 198, 217, 223, 239, 264, 270, 280, 295, 302, 307, 417, 474, 476, 509, 513, 534, 734, 761, 793, 844, 852, 873, 982, 998, 1001, 1040, 1050, 1103, 3455, 3478, 3479, 3499, 3526, 3541]}, "(ζ, ζ, 0)": {"ζ = 0": [0, 0, 0, 99, 99, 108, 123, 129, 137, 144, 180, 180, 203, 211, 239, 278, 285, 305, 305, 307, 312, 418, 418, 475, 511, 539, 552, 725, 762, 776, 835, 835, 861, 1005, 1005, 1017, 1042, 1060, 1099, 3455, 3475, 3502, 3502, 3509, 3521], "ζ = 1/3*": [55, 88, 89, 98, 102, 120, 121, 134, 143, 170, 182, 187, 218, 219, 240, 266, 274, 278, 298, 307, 310, 418, 454, 481, 503, 524, 541, 727, 768, 780, 849, 858, 871, 987, 993, 995, 1045, 1045, 1107, 3455, 3477, 3483, 3504, 3522, 3533], "ζ = 1/2": [64, 89, 91, 101, 107, 117, 129, 143, 149, 160, 190, 198, 217, 223, 239, 264, 270, 280, 295, 302, 307, 417, 474, 476, 509, 513, 534, 734, 761, 793, 844, 852, 873, 982, 998, 1001, 1040, 1050, 1103, 3455, 3478, 3479, 3499, 3526, 3541]}, "(0, 0, ζ)": {"ζ = 0": [0, 0, 0, 99, 99, 108, 108, 123, 144, 144, 180, 180, 203, 203, 278, 278, 285, 293, 305, 305, 325, 418, 418, 511, 511, 523, 539, 725, 762, 762, 835, 835, 863, 1005, 1005, 1042, 1042, 1053, 1099, 3455, 3475, 3475, 3502, 3502, 3566], "ζ = 3/4": [53, 53, 77, 110, 110, 125, 125, 129, 144, 171, 175, 175, 213, 213, 268, 270, 270, 294, 298, 298, 319, 431, 431, 499, 499, 524, 539, 741, 772, 772, 834, 834, 861, 1000, 1000, 1037, 1037, 1048, 1100, 3455, 3473, 3473, 3507, 3507, 3566], "ζ = 3/2": [80, 80, 109, 121, 121, 137, 137, 137, 143, 165, 165, 222, 227, 227, 227, 275, 275, 277, 277, 296, 310, 451, 451, 480, 480, 525, 538, 756, 784, 784, 832, 832, 859, 994, 994, 1033, 1033, 1041, 1102, 3456, 3472, 3472, 3511, 3511, 3566]}}, "density_of_states": {"bin_width_cm-1": 200, "percent_of_modes": [27, 20, 13, 7, 11, 9, 0, 0, 0, 0, 0, 0, 0, 0, 0, 0, 0, 13]}, "mean_frequency_cm-1": 863, "mean_frequency_by_element_cm-1": {"K": 126, "Sn": 195, "O": 388, "H": 1694}, "debye_temperature_of_the_mean_frequency_K": 1655, "widest_gap_cm-1": 2347, "branch_groups": [{"branches": 21, "range_cm-1": [0, 325], "kinetic_energy_percent": {"O": 56, "K": 28, "Sn": 12}}, {"branches": 6, "range_cm-1": [411, 552], "kinetic_energy_percent": {"O": 88}}, {"branches": 3, "range_cm-1": [723, 793], "kinetic_energy_percent": {"H": 97}}, {"branches": 3, "range_cm-1": [832, 873], "kinetic_energy_percent": {"H": 94}}, {"branches": 5, "range_cm-1": [982, 1060], "kinetic_energy_percent": {"H": 96}}, {"branches": 1, "range_cm-1": [1099, 1107], "kinetic_energy_percent": {"H": 94}}, {"branches": 1, "range_cm-1": [3454, 3456], "kinetic_energy_percent": {"H": 94}}, {"branches": 5, "range_cm-1": [3472, 3566], "kinetic_energy_percent": {"H": 94}}], "zero_point_energy_meV_per_atom": 160.4, "vibrational_free_energy_meV_per_atom": {"50 K": 160, "100 K": 159, "200 K": 150, "298 K": 136, "600 K": 65, "1000 K": -75}, "vibrational_entropy_J_per_K_mol_atoms": {"50 K": 1.4, "100 K": 4.8, "200 K": 11.2, "298 K": 16.4, "600 K": 28.3, "1000 K": 38.5}, "isochoric_heat_capacity_J_per_K_mol_atoms": {"50 K": 2.9, "100 K": 6.9, "200 K": 11.7, "298 K": 14.6, "600 K": 18.9, "1000 K": 21.1}, "isochoric_specific_heat_at_298_K_J_per_g_K": 0.731, "mean_on_site_force_constant_N_per_m": {"K": 43, "Sn": 457, "O": 357, "H": 260}, "rms_displacement_along_one_axis_at_298_K_Å": {"K": 0.136, "Sn": 0.097, "O": 0.122, "H": 0.162}, "rms_displacement_along_one_axis_at_0_K_Å": {"K": 0.062, "Sn": 0.037, "O": 0.067, "H": 0.13}, "rms_displacement_by_axis_at_298_K_Å": {"K": {"c": 0.127, "perpendicular to c": 0.141}, "Sn": {"c": 0.101, "perpendicular to c": 0.095}, "O": {"c": 0.127, "perpendicular to c": 0.119}, "H": {"c": 0.164, "perpendicular to c": 0.162}}}, "structure": {"cell": {"a": 6.553, "c": 12.604}, "sites": [["K", "6c", 0, 0, 0.2884], ["Sn", "3a", 0, 0, 0], ["O", "18f", 0.04, 0.4611, 0.7598], ["H", "18f", 0.0043, 0.562, 0.8038]], "relaxed_in": "r²SCAN", "starting_structure": "a measured one from the Crystallography Open Database"}, "ground_state": {"method": "r²SCAN", "program": "dft", "energy_above_hull_meV_per_atom": 0, "magnetic_order": "none"}, "notes_on_the_results": {"notes": ["The zone's boundary is listed only where a wave doubles the cell. The softest mode there has 45% of its kinetic energy on Sn, 34% on O and 20% on K."]}, "run_times": {"this_property": ["r²SCAN single point, 17 runs (15 atoms, 4×4×4 k-mesh): 8 to 15 s each on 4 vCPUs (AMD EPYC), summing to 3.5 min.", "r²SCAN single point, 87 runs: from 6 s (30 atoms, 32 k-points) to 28 s (60 atoms, 16 k-points) on 16 vCPUs (AMD EPYC), summing to 17 min.", "r²SCAN DFPT permittivity and Born charges with their ground state (15 atoms, 4×4×4 k-mesh, further k-points of its own for the field's response): 9 s on 16 vCPUs (AMD EPYC).", "phonopy, phonon spectrum and thermal properties from given force constants (15 atoms): 7 s on 4 vCPUs (Intel Xeon).", "phonopy, phonon density of states from given force constants (15 atoms): 3 s on 4 vCPUs (Intel Xeon).", "phonopy, phonon dispersion from given force constants (15 atoms): 1 s on 4 vCPUs (Intel Xeon).", "Together these used 4.9 vCPU-hours."]}}